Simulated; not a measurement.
{"formula": "Au2SnSb", "space_group": "Pmmm", "property": "Bader charges", "method": {"name": "r²SCAN, with Bader's analysis of the density", "program": "our DFT code", "known_error": "In our tests on over 100 crystals, our DFT code's and VASP's mean charges of an element differed by 0.01 e in the median, and by about 0.3 e at most, in perchlorates, where our DFT code's match a calculation with all the electrons."}, "notes": ["Sites are numbered by element in the order of the structure's list, and are given only where an element's atoms differ by 0.05 e or more.", "A Bader charge is not an oxidation state: in a salt it's usually smaller, and in an alloy it also counts how the atoms share the space.", "Our own script averages the atoms' charges, and gives any maximum of the density on a bond between two like atoms of a non-metal or metalloid to those atoms.", "Electrons between the atoms, as in an electride, count as an atom's unless the density has a maximum there.", "The values leave out spin–orbit coupling."], "values": {"mean_charges_e": {"Au": -0.67, "Sn": 0.78, "Sb": 0.55}, "charges_of_unlike_sites_e": {"Au1": -0.63, "Au2": -0.7}, "mean_basin_volumes_Å3": {"Au": 24.7, "Sn": 20.6, "Sb": 22.5}}, "structure": {"cell": {"a": 3.989, "b": 4.057, "c": 5.712}, "sites": [["Au", "1a", 0, 0, 0], ["Au", "1h", 0.5, 0.5, 0.5], ["Sn", "1c", 0, 0, 0.5], ["Sb", "1f", 0.5, 0.5, 0]], "relaxed_in": "r²SCAN", "starting_structure": "a calculated one from the Alexandria database"}, "ground_state": {"method": "r²SCAN", "program": "our DFT code", "energy_above_hull_meV_per_atom": 30, "magnetic_order": "none"}, "notes_on_the_results": {"notes": ["The remaining notes are on the crystal's structure and ground state.", "The crystal's structure is within 0.1 Å of space group P4/mmm.", "The crystal's relaxation began in space group Pm with 4 atoms in the primitive cell, and ended within 0.03 Å of the higher symmetry of space group Pmmm."]}, "run_times": {"this_property": ["Our DFT code, r²SCAN single point with Bader charges (4 atoms, 2,340 k-points): 20 s on 16 vCPUs (AMD EPYC)."]}}